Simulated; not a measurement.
{"title": "Selective deposition: a molecule's loss from a full layer of PhSH [benzenethiol] on bare Cu(111), by heat", "notation": "A star marks what is bound to the surface. Where an atom or a bond is called the face's, it may be the layer's.", "scope": "Only a few sorts of loss were searched, and “the by-product” is whatever leaves the layer. The molecule's going back as it came isn't among them. No other isomer of what leaves was searched.", "series": [{"series": "Selective deposition: a molecule's loss from a layer of PhSH [benzenethiol] on each surface, by heat", "what_changes": "the surface"}, {"series": "Selective deposition: a molecule's loss from a layer of each inhibitor on bare Cu(111), by heat", "what_changes": "the inhibitor"}], "method": {"slab": "The slab was cut from the bulk crystal, with 4 atomic layers. The lowest 2 are held at the bulk's places. Its pattern was then repeated in a wider cell. It carries a layer of C₆H₅S from PhSH, held by S–Cu bonds (PhSH → C₆H₅S* + ½ H₂), with 8 in the cell, or 5.4 per nm². Learned potentials proposed that packing, and it's full by our own criterion. For each sort of loss up to three molecules were tried, from the half that the potential finds better held (or the nearest pairs, for a disulfide), and the easiest is given. A weaker one may go sooner, and the last ones later. For this record DFT relaxed all but the 54 held atoms of the slab's 204 (Cu₁₀₈C₄₈H₄₀S₈), in a periodic cell of 13.08 by 13.08 Å at 120° (1.48 nm²) that is 30 Å high.", "dft": "Plane-wave PAW DFT, with a cutoff of 510 eV (around which the plane waves fade out), a 2×2 mesh of k-points shifted from Γ by 0.5 and 0.5 of a step, Gaussian smearing of 0.2 eV and a dipole correction. Each gas is one molecule in a box, at the same cutoff. Structures were converged on r²SCAN+rVV10's own forces, to 0.03 eV/Å unless a doubt says otherwise, by our optimiser, in which a learned potential only chooses the next point. Each energy is then a single point with a search for lower electronic states, magnetic ones included. The values in optB88-vdW, rev-vdW-DF2 and RPBE are such single points on r²SCAN+rVV10's structures, and not those methods' own minima or saddles. RPBE has no dispersion term, so can put a state that dispersion binds, as it does a large adsorbed molecule, far too high.", "search_for_reactions": "The sorts of reaction were chosen by rule, from the molecule's groups and the face's sites. Each was searched with the potential PET-MAD (PET-MAD-S 1.6, learned from r²SCAN without spin), with D3(BJ) added, from many conformers at a few sites of each kind, by climbing from half-made bonds and by driving them. DFT followed the likeliest paths of the likeliest sorts, going by their tops and by how firmly their products are held. A product is its own path's, where one was joined, and a lower one may lie at another site. No barrier was searched for between the layer and a path's own start. A lower path, or another reaction altogether, may exist.", "warnings": "The optimiser's points go through the program's interface for dynamics, which can warn of a trajectory's energy whenever the search jumps to an unrelated structure. A real change of electronic state at a given structure shows against its single point, and is then listed as a doubt.", "states": "All of these are r²SCAN+rVV10's, unless a key names another method. An atom's number is its place in the cell, and a bonded neighbour is any atom within about 1.3 times the sum of the covalent radii, which at a saddle can be a mere contact. The dipole is the whole cell's, and is positive where its positive end is on top. Positions are those of the molecule and the atoms that hold it, with the vacuum along +z."}, "known_errors": ["This method's transition states missed our check against measurements: r²SCAN+rVV10 put 18 of 19, mostly of small molecules on silicon and metals, lower against the gas than experiments do, and was off by 0.38 eV on average (76% of their mean size, or 3.7 decades in a rate at 250 °C), and rev-vdW-DF2 by 0.30 eV (59%). A second check judged r²SCAN+rVV10's mean errors by pass marks that we fixed beforehand. Its measurements are mostly of small molecules, and its desorptions mostly of weakly bound ones, near 200 K. The 55 free-energy barriers to desorption from metals were 22% off, mostly too high, which passes, but is no better than guessing one value for all (rev-vdW-DF2 was 30% off, mostly too low, and misses). Without Au and Ag r²SCAN+rVV10's error is 32%, which would miss. The 31 on bare oxides and graphite were 18% off, which passes (rev-vdW-DF2 was 29% off, and misses). The 20 prefactors of desorption were 1.5 decades off, mostly too high, which only just passes, but is no better than guessing one value for all. The 16 free-energy barriers to a first reaction on metals were 26% off, mostly too low, which misses (rev-vdW-DF2 was 26% off, mostly too low, and misses). The 14 free-energy barriers to a layer's decomposition on metals were 51% off, mostly too high, which misses, and is no better than guessing one value for all (rev-vdW-DF2 was 50% off, and misses). The worst was four times too high, in a perfect layer that left its fragments no free site, and 3 more layers gave no value. The 10 chances that a precursor reacts at a collision were 4.2 decades off, too high in 8, which misses, and is no better than guessing one value for all (rev-vdW-DF2 was 4.0 decades off, too high in 8, and misses). About half of those references are our estimates from the dose that saturates a face, whereas the calculation is for its best site. The 12 chances that H₂ or CH₄ reacts at a collision with a metal were 1.6 decades off, too high in 12, which passes (rev-vdW-DF2 was 1.0 decades off, too high in 10, and passes). The 43 full layers' densities were 27% off, which misses. On metals the outcome was right for 42 of 43 molecules that react on heating, and 18 of 27 that leave whole, which misses. Another 5 of its slowest cases hadn't ended. No rate was checked for a precursor of Mo, Ru or Hf, on a native oxide, or for any precursor on a layer.", "Outside the rates, energies are electronic ones, extrapolated to no smearing, with no zero-point, thermal or entropy terms and no spin–orbit coupling. They hold for this slab and coverage, and the slab's size wasn't varied for this case.", "The layer is one small, perfect patch, and its neighbours' rearranging adds noise to every energy. A molecule beside a gap, a step or an earlier loss may go much sooner. One that has made further bonds to the face or to its neighbours, which this layer leaves out, may go much later.", "These are calculated steps on ideal slabs, and no forecast of whether or where a film grows, even where the methods agree. A rule that we built on such steps called 22 of 50 published cases of selective deposition rightly (44%), where always saying “no selectivity” gets 25."], "doubts": ["Some of these results are doubtful; see the notes after them."], "reactions": [{"sort": "joining as a disulfide", "equation": "2 C₆H₅S* → (C₆H₅S)₂", "outcome": "DFT joined no sound path from the reactants to the product. Nor did it find a saddle near the proposed top.", "doubts": ["Some of these results are doubtful; see the notes after them."], "values": [{"quantity": "energy of the constrained top, from the surface before it", "eV": {"r²SCAN+rVV10": 1.97, "optB88-vdW": 1.56, "rev-vdW-DF2": 1.6, "RPBE": 1.44}, "agreement": "The slab's 3 methods with dispersion agree on the sign, and span 0.41 eV, or 21% of r²SCAN+rVV10's value. RPBE, without dispersion, has the same sign as r²SCAN+rVV10."}, {"quantity": "reaction energy with the by-product in the gas, from the surface before it", "eV": {"r²SCAN+rVV10": 2.64, "optB88-vdW": 2.14, "rev-vdW-DF2": 1.85, "RPBE": -2.46}, "agreement": "The slab's 3 methods with dispersion agree on the sign, and span 0.79 eV, or 30% of r²SCAN+rVV10's value. RPBE, without dispersion, has the opposite sign to r²SCAN+rVV10."}], "states": [{"state": "the constrained top", "lengths_Å": {"S121–S145": 2.17, "S121–Cu83": 3.21, "S121–Cu98": 2.6, "S121–Cu103": 2.37, "S145–Cu97": 2.38, "S145–Cu101": 3.33, "S145–Cu102": 2.45}, "bonded_neighbours_Å": {"Cu83": "9 Cu at 2.46 to 2.52", "Cu97": "S145 2.38, 9 Cu at 2.46 to 2.60", "Cu98": "9 Cu at 2.44 to 2.60, S121 2.60", "Cu101": "9 Cu at 2.44 to 2.49", "Cu102": "S145 2.45, 9 Cu at 2.46 to 2.59", "Cu103": "S121 2.37, 9 Cu at 2.48 to 2.59", "S121": "C122 1.78, S145 2.17, Cu103 2.37, Cu98 2.60", "S145": "C146 1.78, S121 2.17, Cu97 2.38, Cu102 2.45"}, "bader_charges_e": {"Cu83": -0.02, "Cu97": 0.07, "Cu98": 0.07, "Cu101": -0.02, "Cu102": 0.11, "Cu103": 0.09, "S121": -0.1, "S145": -0.1}, "work_function_eV": 3.05, "dipole_e_Å": 1.55}, {"state": "the surface after the step", "is": "a minimum", "bonded_neighbours_Å": {"Cu83": "9 Cu at 2.46 to 2.52", "Cu97": "9 Cu at 2.46 to 2.52", "Cu98": "9 Cu at 2.48 to 2.57", "Cu101": "9 Cu at 2.46 to 2.50", "Cu102": "9 Cu at 2.48 to 2.53", "Cu103": "9 Cu at 2.46 to 2.52"}, "bader_charges_e": {"Cu83": -0.02, "Cu97": -0.01, "Cu98": 0.12, "Cu101": -0.05, "Cu102": 0.02, "Cu103": 0.02}, "work_function_eV": 3.46, "dipole_e_Å": 1.22, "other_bonds_since_the_reactants": "Cu89–S109 parted"}], "positions_Å": {"the constrained top": "Cu83 -1.43 2.50 12.11; Cu97 -5.83 -0.06 12.19; Cu98 -3.60 1.27 12.06; Cu101 -5.86 -2.55 12.08; Cu102 -3.70 -1.31 12.13; Cu103 -1.46 -0.01 12.15; S121 -2.53 0.36 14.24; C122 -2.13 0.68 15.94; C123 -1.62 -0.38 16.69; C124 -1.52 -0.26 18.07; C125 -1.90 0.93 18.69; C126 -2.34 2.01 17.93; C127 -2.46 1.89 16.55; H128 -1.33 -1.30 16.20; H129 -1.14 -1.09 18.65; H130 -1.83 1.03 19.77; H131 -2.60 2.95 18.40; H132 -2.82 2.72 15.95; S145 -4.58 -0.33 14.20; C146 -4.92 -1.40 15.58; C147 -4.75 -0.89 16.87; C148 -5.05 -1.69 17.97; C149 -5.58 -2.96 17.78; C150 -5.80 -3.43 16.49; C151 -5.45 -2.67 15.39; H152 -4.39 0.12 17.02; H153 -4.89 -1.29 18.96; H154 -5.84 -3.58 18.63; H155 -6.24 -4.41 16.34; H156 -5.59 -3.07 14.39", "the surface after the step": "Cu83 -1.50 2.49 12.10; Cu97 -5.83 -0.04 12.09; Cu98 -3.64 1.21 12.17; Cu101 -5.81 -2.50 12.11; Cu102 -3.66 -1.28 12.13; Cu103 -1.49 -0.02 12.10"}, "notes_on_the_results": {"doubts": ["Its top is no saddle, but a structure on the way that stands in for one, so it's rough."]}}], "rates": {"about": "Rates are by transition-state theory, from each named method's energies on r²SCAN+rVV10's structures, with a value for each temperature. The spread is the range of the methods' logarithms. rev-vdW-DF2 and optB88-vdW are close kin, so their agreement shows little. Gases are ideal, with their translation, rigid rotation, symmetry number and spin. Calculated vibrations are r²SCAN+rVV10's harmonic ones, of the whole molecule and of the surface's light atoms that it engages. A small imaginary one counts as real, and any under 50 cm⁻¹ is raised to that. Estimated vibrations come from a rule of ours, which turns a gas's rigid motions into soft vibrations and is fitted to calculated ones, so their prefactors are only typical ones. On 919 calculated states, most of them outside that fit, it misses the free energy's thermal part by 12% on average (about 13-fold in a rate at 280 °C), and by far more with bulky ligands, so it's shifted to match a like calculated state where there is one. Every site is taken to cover 0.2 nm², to match the calculated one, to ignore its neighbours and to trap each molecule that strikes it while it's empty. Desorption follows from that by detailed balance. “At once” marks a constant over kT/h, about 10¹³ s⁻¹, where this theory fails and no spread is given. A reaction's rate is how fast an unreacted site is converted for good, if that were its only reaction. A layer's group that leaves as a molecule counts as lost only once it's in the gas. Tunnelling, other conformers and a weakly bound molecule's free gliding are left out, so the spread isn't the whole error. These are single steps on an ideal face, and not rates of growth.", "celsius": [150, 250, 350, 450], "reactions": [{"equation": "2 C₆H₅S* → (C₆H₅S)₂", "note": "A constrained structure stands in for its transition state, so its rate is rough.", "vibrations": "calculated and estimated", "over_its_transition_state": {"log10_prefactor_per_second_at_250_C": 13.5, "arrhenius_activation_energy_eV_at_250_C": {"r²SCAN+rVV10": 2.02, "rev-vdW-DF2": 1.64, "optB88-vdW": 1.61}, "log10_rate_constant_per_second": {"r²SCAN+rVV10": [-10.6, -6.0, -2.8, -0.6], "rev-vdW-DF2": [-6.1, -2.4, 0.2, 2.0], "optB88-vdW": [-5.7, -2.0, 0.5, 2.3], "spread": [4.9, 4.0, 3.3, 2.9]}}, "log10_rate_per_site_per_second": {"r²SCAN+rVV10": [-10.6, -6.0, -2.8, -0.6], "rev-vdW-DF2": [-6.1, -2.4, 0.2, 2.0], "optB88-vdW": [-5.7, -2.0, 0.5, 2.3], "spread": [4.9, 4.0, 3.3, 2.9]}}]}, "notes_on_the_results": {"doubts": ["The layer is crowded, in that its weakest molecule gains 0.5 eV less than a lone one in r²SCAN+rVV10. Any one molecule's loss can relieve that, so a fast loss may only thin the layer."]}, "run_times": ["r²SCAN+rVV10 relaxation, with the learned potential PET-MAD choosing the steps, 2 runs (180 to 204 atoms): 256 to 308 s each on 16 vCPUs (AMD EPYC).", "r²SCAN+rVV10 single point, with a search for lower electronic states, 3 runs (180 to 204 atoms): 1,174 to 4,560 s each on 16 vCPUs (AMD EPYC, Intel Xeon).", "search for the step's paths with the learned potential PET-MAD and D3(BJ) (204 atoms): 3,794 s on 32 vCPUs (AMD EPYC).", "r²SCAN+rVV10 search for saddles and their ends in the DFT code, with the learned potential PET-MAD choosing the steps (204 atoms): 11,131 s on 16 vCPUs (Intel Xeon).", "search for the lowest product with the learned potential PET-MAD and D3(BJ) (204 atoms): 1,118 s on 32 vCPUs (AMD EPYC).", "r²SCAN+rVV10 relaxation of a molecule in the DFT code, with the learned potential PET-MAD choosing the steps (24 atoms): 85 s on 16 vCPUs (Intel Xeon).", "r²SCAN+rVV10 single point of a molecule in the DFT code, with a search for lower electronic states (24 atoms): 52 s on 16 vCPUs (AMD EPYC).", "r²SCAN+rVV10 search near a path's top in the DFT code, with the learned potential PET-MAD choosing the steps (204 atoms): 677 s on 16 vCPUs (AMD EPYC).", "rev-vdW-DF2 single point, with a search for lower electronic states, 3 runs (180 to 204 atoms): 687 to 1,271 s each on 16 vCPUs (AMD EPYC, Intel Xeon).", "optB88-vdW single point, with a search for lower electronic states, 3 runs (180 to 204 atoms): 602 to 1,418 s each on 16 vCPUs (AMD EPYC, Intel Xeon).", "RPBE single point, with a search for lower electronic states, 3 runs (180 to 204 atoms): 563 to 1,177 s each on 16 vCPUs (AMD EPYC, Intel Xeon).", "rev-vdW-DF2 single point of a molecule in the DFT code, with a search for lower electronic states (24 atoms): 28 s on 16 vCPUs (Intel Xeon).", "optB88-vdW single point of a molecule in the DFT code, with a search for lower electronic states (24 atoms): 49 s on 16 vCPUs (Intel Xeon).", "RPBE single point of a molecule in the DFT code, with a search for lower electronic states (24 atoms): 14 s on 16 vCPUs (AMD EPYC).", "r²SCAN+rVV10 force constants by finite differences in the DFT code, 3 runs (24 to 204 atoms): 2,364 to 12,096 s each on 16 vCPUs (Intel Xeon)."]}